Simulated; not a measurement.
{"formula": "V5Te4", "space_group": "C2/m", "property": "altermagnetism and spin splitting", "method": {"name": "r²SCAN", "program": "dft", "known_error": "Its classing of a given order agreed with a second analysis for all 137 antiferromagnets in our tests, so it is as sure as the calculated order and structure."}, "notes": ["These values belong to the calculated collinear order, which may well not be the real one, and another order would have others.", "In the calculated order, spins are opposed in all of the V1–V3 pairs at 2.63 Å and in all of the V2–V3 pairs at 2.73 Å. An element's sites are numbered as they come in the structure. The real crystal's pattern can be another.", "The values leave out spin–orbit coupling.", "The remaining notes are on the crystal's structure and ground state.", "r²SCAN can give a metal moments that are too large, or that the real one lacks, and can choose the wrong order.", "r²SCAN's large moments on V made several metals' volumes over 5% too large in our tests."], "caution": "The crystal's structure or ground state is in some doubt; see the notes after the results.", "structure": {"cell": {"a": 13.619, "b": 4.086, "c": 9.483, "beta": 131.37}, "sites": [["V", "2a", 0, 0, 0], ["V", "4i", 0.3179, 0, 0.7072], ["V", "4i", 0.4165, 0, 0.0709], ["Te", "4i", 0.0662, 0, 0.3487], ["Te", "4i", 0.2642, 0, 0.1874]], "relaxed_in": "r²SCAN", "starting_structure": "a calculated one from the Materials Project"}, "values": {"is_altermagnet": false, "largest_spin_moment_within_a_sphere_μB": 2.25}, "ground_state": {"method": "r²SCAN", "program": "dft", "energy_above_hull_meV_per_atom": 8, "magnetic_order": "antiferromagnetic"}, "notes_on_the_results": {"notes": ["It isn't an altermagnet, since a translation takes one spin's atoms to the other's, which makes the two spins' bands the same at every k-point. None of the orders that were searched is one.", "The remaining notes are on the crystal's structure and ground state.", "The crystal's relaxation began in space group I4/m with 9 atoms in the primitive cell, and didn't keep that symmetry.", "The ground state's bands, in r²SCAN, touch or overlap only slightly, and that functional can close a real gap."]}}